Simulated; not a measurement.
{"formula": "Pb2RhF8", "space_group": "P-1", "property": "relaxed structure and formation energy", "method": {"name": "r²SCAN", "program": "dft", "known_error": "On oxides and halides in our tests, it missed measured formation enthalpies by 0.07 eV per atom and volumes by 1% on average. Its competing phases and elements may have used any of our builds. Put on one zero, their energies agreed within 0.13 meV per atom in nine of ten, but about one magnetic run in fifty ended in another state."}, "notes": ["A learned potential took the relaxation's first steps, and DFT finished it. No distortion of lower symmetry was looked for, except any that an order of spins or orbitals brings, so the crystal may be unstable against one.", "The values with spin–orbit coupling rest on a further run, with no atom moved and the spins started along c. All the others leave it out. In our tests on four compounds of Pb, formation energies lay 0.12 eV per atom below measured enthalpies on average without the coupling, and 0.03 below with it.", "The hull is built from a list of measured and predicted phases of these elements, in the same method. Most of those were relaxed by a learned potential and then loosely by DFT, which in a few left the potential's cell as it was.", "In our tests the cohesive energies of 22 transition metals missed by 0.4 eV per atom on average, and a compound carries its elements' errors in proportion.", "Without spin–orbit coupling, which lowers free atoms of Tl, Pb, Bi and Po, the cohesive energy is too high.", "A label such as F1 counts that element's sites, in the structure's order.", "The formation energy is relative to fcc Pb, fcc Rh and F₂ molecules.", "The magnetic orders were compared without spin–orbit coupling, which is strong on Rh, and can change which is lowest.", "r²SCAN can choose the wrong magnetic order, or give one to a crystal that really has none."], "caution": "Some of these results are doubtful; see the notes after them.", "structure": {"cell": {"a": 4.754, "b": 6.196, "c": 6.629, "alpha": 72.45, "beta": 72.35, "gamma": 77.25}, "sites": [["Pb", "2i", 0.3481, 0.3389, 0.3465], ["Rh", "1a", 0, 0, 0], ["F", "2i", 0.1912, 0.6036, 0.5624], ["F", "2i", 0.2257, 0.7014, 0.0593], ["F", "2i", 0.2372, 0.1224, 0.1077], ["F", "2i", 0.2648, 0.0627, 0.7019]], "relaxed_in": "r²SCAN", "before_relaxation": {"source": "a calculated one from the Alexandria database", "space_group": "C2/m", "cell": {"a": 10.447, "b": 7.685, "c": 4.835, "beta": 109.06}, "sites": [["Pb", "4i", 0.3432, 0, 0.6555], ["Rh", "2a", 0, 0, 0], ["F", "4i", 0.1159, 0, 0.7632], ["F", "4i", 0.4164, 0, 0.1927], ["F", "8j", 0.121, 0.178, 0.249]]}}, "values": {"formation_energy_eV_per_atom": -2.213, "energy_above_hull_meV_per_atom": 5, "cohesive_energy_eV_per_atom": 3.86, "band_gap_eV": 0.37, "gap_is_direct": false, "least_direct_gap_eV": 0.39, "density_g_per_cm3": 6.33, "volume_Å3_per_atom": 15.96, "magnetic_order": "ferromagnetic", "kind_of_order_is_decided_in_this_method": false, "net_moment_μB_per_formula_unit": 1.0, "formation_energy_with_spin_orbit_eV_per_atom": -2.145, "band_gap_with_spin_orbit_eV": 0.36, "dimensions_of_bonding": 3, "is_polar": false, "nearest_neighbours_Å": {"Rh–F": 1.88, "Pb–F": 2.35}, "neighbours": {"Pb": "8 F at 2.35 to 2.88 Å", "Rh": "6 F (2 at 1.88, 2 at 1.92 and 2 at 1.97 Å) [RhF₆ octahedron]", "F1": "3 Pb (1 at 2.35, 1 at 2.42 and 1 at 2.56 Å)", "F2": "1 Rh at 1.92 Å and 2 Pb at 2.55 and 2.88 Å", "F3": "1 Rh at 1.88 Å and 1 Pb at 2.59 Å (Rh–F–Pb 157°)", "F4": "1 Rh at 1.97 Å and 2 Pb at 2.44 and 2.79 Å"}, "shortest_distances_of_other_pairs_Å": {"Pb–Pb": 3.81, "Pb–Rh": 3.87}, "lowest_mixture_of_other_formulas": [{"formula": "Pb2RhF7", "space_group": "P2_1/c", "share_of_atoms": 0.455, "formation_energy_eV_per_atom": -2.298, "structure_is_from": "the Materials Project"}, {"formula": "PbRhF6", "space_group": "R-3m", "share_of_atoms": 0.364, "formation_energy_eV_per_atom": -2.072, "structure_is_from": "OQMD"}, {"formula": "PbF3", "space_group": "C2/m", "share_of_atoms": 0.182, "formation_energy_eV_per_atom": -2.312, "structure_is_from": "our own calculations"}], "energy_above_that_mixture_meV_per_atom": 5}, "notes_on_the_results": {"notes": ["The crystal's relaxation began in space group C2/m with 11 atoms in the primitive cell, and didn't keep that symmetry.", "Through its 8 F, Pb shares edges with 4 Pb and 1 Rh, and corners with 2 Pb and 3 Rh. Through its 6 F, Rh shares edges with 2 Pb, and corners with 6 Pb.", "No other structure of this formula was found to lie lower.", "The magnetic order is undecided, since the lowest states are too close to rank with confidence.", "The gap depends on the order: in r²SCAN and on the same k-points, another state, with opposed spins and no net moment, has a gap that is 0.07 eV wider.", "The band gap is indirect, from the zone-boundary point k = (0.5, 0, 0) to the zone-boundary point k = (0.5, 0, 0.5). Both edges of the gap belong to the minority spin. The least direct gap within one spin lies at the zone-boundary point k = (0.5, 0, 0). Here k is in the reciprocal axes of the conventional cell.", "Spin–orbit coupling changes the gap by at most a third, and on average narrows the direct gaps by under a third of the least one, so the bands are taken not to be inverted by it.", "Without a U, the gap in r²SCAN of a compound with moments on an open d shell can be several times too narrow."]}, "run_times": {"relaxation_and_ground_state": ["The learned potential PET-MAD, first guess at the structure, which DFT may not use (11 atoms): 12 s on 4 vCPUs (AMD EPYC).", "r²SCAN single point, 6 runs (11 atoms): from 8 s (75 k-points, spin-polarised, light settings) to 21 s (96 k-points, spin-polarised, light settings) on 4 vCPUs (AMD EPYC), summing to 87 s.", "r²SCAN single point, 8 runs (spin-polarised): from 5 s to 16 s (both of those: 22 atoms, 40 k-points, light settings) on 16 vCPUs, summing to 74 s.", "r²SCAN relaxation, 7 runs (spin-polarised): from 14 s (11 atoms, 120 k-points, 8 steps) to 65 s (22 atoms, 72 k-points, 10 steps) on 16 vCPUs, summing to 3.8 min.", "r²SCAN single point with band energies, 3 runs (11 atoms, spin-polarised): from 14 s (72 k-points, bands at 16 k-points) to 25 s (240 k-points, bands at 371 k-points) on 16 vCPUs (Intel Xeon), summing to 58 s.", "r²SCAN+SOC single point with band energies, 2 runs (11 atoms, 72 k-points): 13 s (bands at 16 k-points) and 14 s (with a search for the band edges over many further k-points) on 16 vCPUs (AMD EPYC).", "Together these used 1.8 vCPU-hours."]}}